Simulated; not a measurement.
{"formula": "Cs2SbF5", "space_group": "Cmcm", "property": "orbital make-up of the electronic states", "method": {"name": "r²SCAN, with Löwdin's projections of the states", "program": "our DFT code", "known_error": "In our tests on 61 crystals, our DFT code and VASP agreed within 0.05 eV on a centre and 1 point on a share nine times in ten, but another choice of orbitals often changes a share by 10 to 60% of itself, and typically moves a centre by 0.1 eV, or by 0.3 for an early metal's d and 0.7 for a metal's p."}, "notes": ["Our DFT code projects the states on free atoms' orbitals, made orthogonal by Löwdin's method, and our own script averages over energy, so counts and shares are approximate.", "A shell's centre is the mean energy of the middle 80% of its filled states, over all its element's atoms, and its marks are the means around their 10% and 90% points. Its count includes its share of the bonds, so a formally empty shell has one too.", "What a shell has below the lowest energy that is counted, as in the 2s bands of N, O and F, is left out, so its count can be short.", "Energies are from the valence-band top, and states are counted down to −12 eV, or −17 for Cs 5p and Sb 5s. A shell may have gaps between its marks, so its centre is a mean and needn't be a level. Weight in a distant band can pull a mark far out, and the centre too.", "The shares of the highest filled and the lowest empty state are means over any states that are degenerate with them. Those within 0.3 eV can differ, since a flatter band nearby can outweigh that state.", "The rest of the states lies in shells that aren't named, such as most elements' outer s, or in no orbital, as between the atoms. At the lowest empty state it is so large that the named shells are a poor description. Most metals' empty p shells aren't projected on, so their neighbours' counts and shares take in part of that weight.", "The empty d shell of Cs isn't projected on, so the other atoms' shares take in part of that weight.", "These states are calculated without spin–orbit coupling, which would split Cs 5p and Sb 5p.", "The remaining notes are on the crystal's structure and ground state.", "The gap of a halide in r²SCAN is typically 25 to 35% too narrow, by our tests."], "values": {"filled_shells": {"Cs 5p": {"electrons_per_atom": 5.9, "centre_eV": -6.3, "lower_mark_eV": -6.8, "upper_mark_eV": -5.1}, "Sb 5s": {"electrons_per_atom": 1.6, "centre_eV": -5.18, "lower_mark_eV": -8.3, "upper_mark_eV": -0.1}, "Sb 5p": {"electrons_per_atom": 1.3, "centre_eV": -3.53, "lower_mark_eV": -5.2, "upper_mark_eV": -0.1}, "F 2p": {"electrons_per_atom": 5.7, "centre_eV": -3.09, "lower_mark_eV": -5.2, "upper_mark_eV": -2.1}}, "shares_within_0.3_eV_of_the_valence_band_top_percent": {"F 2p": 49, "Sb 5s": 29, "Sb 5p": 16, "the rest": 6}, "shares_within_0.3_eV_of_the_conduction_band_bottom_percent": {"Sb 5p": 50, "F 2p": 14, "Sb 5s": 4, "the rest": 31}, "shares_of_the_highest_filled_state_percent": {"F 2p": 48, "Sb 5s": 32, "Sb 5p": 17, "the rest": 3}, "shares_of_the_lowest_empty_state_percent": {"Sb 5p": 42, "F 2p": 13, "Sb 5s": 4, "the rest": 41}}, "structure": {"cell": {"a": 6.643, "b": 14.334, "c": 7.165}, "sites": [["Cs", "4c", 0, 0.0587, 0.25], ["Cs", "4c", 0, 0.7402, 0.25], ["Sb", "4c", 0, 0.411, 0.25], ["F", "4c", 0, 0.2737, 0.25], ["F", "16h", 0.223, 0.3847, 0.0509]], "relaxed_in": "r²SCAN", "starting_structure": "a calculated one from the Materials Project"}, "ground_state": {"method": "r²SCAN", "program": "our DFT code", "energy_above_hull_meV_per_atom": 0, "magnetic_order": "none"}, "notes_on_the_results": {"notes": ["The highest energy at which Cs 5p holds most of the states is −5.88 eV, and the next band begins 1.05 eV above that."]}, "run_times": {"this_property": ["Our DFT code, r²SCAN single point with density of states (16 atoms, 4×4×4 k-mesh, 648-point k-mesh for the density of states): 42 s on 16 vCPUs (Intel Xeon)."]}}